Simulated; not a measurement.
{"formula": "CsTa3O6(SeO3)2", "space_group": "P-3m1", "property": "the gap's shift by zero-point motion and by warming, and its slope", "method": {"name": "the gap with temperature, starting from the crystal as relaxed in r²SCAN", "program": "VASP 6.6.1; our DFT code; the learned potential PET-OMAD; the learned potential PET-MAD", "settings": {"functional": "r2SCAN"}, "run_in": "r²SCAN", "in_general": "Second-order perturbation theory (Allen, Heine and Cardona, non-adiabatic) shifts the ground state's band edges by PBEsol's or r²SCAN's harmonic phonons, corrected for long polar waves. Thermal expansion comes from a learned potential, which relaxes the crystal itself, and its effect from the ground state's method. Anharmonicity, spin–orbit coupling and excitons are omitted. PBE's zero-point shifts mostly lie within 25% of measured ones (Miglio and others, 2020), and slopes are usually too gentle. A run that names no functional takes r²SCAN where the tool allows that for the crystal, and otherwise PBEsol. In our tests on 15 crystals, r²SCAN's zero-point shifts were 40% over measured ones at the median. PBEsol's shifts are ABINIT's or Quantum ESPRESSO 7.5's, with our own pseudopotentials. r²SCAN's are VASP's, from displaced supercells. Our scripts join the sums and work out α, the expansion, supercells' force constants and, outside ABINIT, the longest waves."}, "structure": {"cell": {"a": 5.549, "c": 10.662}, "sites": [["Cs", "1a", 0, 0, 0], ["Ta", "1b", 0, 0, 0.5], ["Ta", "2d", "1/3", "2/3", 0.3016], ["Se", "2d", "1/3", "2/3", 0.7501], ["O", "6i", 0.1658, 0.8342, 0.3918], ["O", "6i", 0.4925, 0.5075, 0.8233]], "relaxed_in": "r²SCAN", "starting_structure": "a measured one from the Crystallography Open Database"}, "values": {"zero-point_shift_of_the_gap_with_r²SCAN's_phonons_in_meV": null, "shift_of_the_gap_at_300_K_from_the_static_crystal's_with_r²SCAN's_phonons_in_meV": null, "change_of_the_gap_with_temperature_near_300_K_with_r²SCAN's_phonons_in_meV/K": null, "change_of_the_gap_with_temperature_near_300_K_at_a_fixed_lattice_with_r²SCAN's_phonons_in_meV/K": null, "zero-point_shift_of_the_gap_at_a_fixed_lattice_with_r²SCAN's_phonons_in_meV": null, "shift_of_the_gap_at_300_K_at_a_fixed_lattice_with_r²SCAN's_phonons_in_meV": null, "band_gap_at_300_K_with_r²SCAN's_phonons_in_eV": null, "Fröhlich_coupling_α_of_the_more_strongly_coupled_carrier_with_r²SCAN's_phonons": null}, "notes_on_the_results": {"notes": ["The gap with temperature, by the non-adiabatic theory of Allen, Heine and Cardona in VASP, with r²SCAN's electrons and harmonic phonons in the ground state's own cell: no result. In r²SCAN it has an imaginary phonon, of 7i meV, at Γ, so there are no harmonic vibrations to average over. So soft a mode depends on the functional and the meshes, and needn't mean that the crystal distorts."]}, "run_times": {"this_calculation": ["Our DFT code, r²SCAN single point (18 atoms, 48 k-points): 9 s on 4 vCPUs (Intel Xeon).", "Our DFT code, r²SCAN DFPT permittivity and Born charges with their ground state (18 atoms, 48 k-points, 48-point k-mesh for the density and further k-points of its own for the field's response): 12 s on 16 vCPUs (AMD EPYC).", "The learned potential PET-OMAD, relaxation, and quasi-harmonic phonons in supercells (18-atom unit cell): 2.2 min on 4 vCPUs (Intel Xeon).", "The learned potential PET-MAD, relaxation, and quasi-harmonic phonons in supercells (18-atom unit cell): 3.3 min on 4 vCPUs (Intel Xeon)."]}}